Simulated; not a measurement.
{"material": "amorphous SiO₂/largely crystalline HfO₂ with an oxide layer of 50% Ga and 50% V", "family": "dipole layers between amorphous silica and largely crystalline hafnia", "design": {"dopant": "V", "codopant": "Ga", "share": 50}, "added_cations_1e14_per_cm2": {"Ga": 3.63, "V": 3.63}, "method": "Learned potentials made this structure. NEP89 quenched the two films, and PET-MAD relaxed them, and then, with every mass set to 25 u, melted the middle of the stack at 5000 K, held it at 3200 K for 4.5 ps, cooled it to 1400 K in 9 ps and then to 100 K, and relaxed it. r²SCAN at 500 eV (PAW, Γ point, dipole correction) then relaxed it for up to 12 steps, towards 0.12 eV/Å. Atoms tagged 0 stayed where the potentials put them, and those tagged 2 moved as one body. The undoped stacks' and crystalline oxides' values were calculated beforehand in the DFT code, with the same PAW files. A threshold shift is the vacuum step of a blank, which is the same stack with a layer of HfO₂, less this stack's.", "check_against_measurements": "This method missed its check: for six elements, differences between mean shifts were 0.32 V off, where 0.25 was allowed and predicting no change gives 0.44. That supports a large change's direction, and not its size. The other quantities are unchecked. No measured shift was compared for Ga. No measured shift was compared for V.", "limits": "There is no silicon channel, gate metal or fixed charge, and the layer was put at the interface by hand. The potentials have no explicit long-range electrostatics. PET-MAD's energies favour large dipoles more than r²SCAN's do, so it probably exaggerates differences between layers. The slab's free faces can set its gap. The melt's height is fixed by an assumed volume for each oxide, which the added thickness mostly repeats.", "note": "This is one small glass. Its step scatters from glass to glass by 0.6 to 1.2 V, depending on the layer, so only the mean of many is a prediction. A state's shares are as the DFT code divides it among the atoms, and another division would give other shares.", "zero_of_the_shifts": "The blank only adds HfO₂ to HfO₂, which should shift nothing, yet its vacuum step lies 0.26 ± 0.05 V from that of the stack with no layer, for an unknown cause. So the zero of these shifts is unsure by about that much, and those from the blank were mostly more negative than the measured ones. This layer's mean shift is negative from the blank and positive from the stack with no layer, so the calculation doesn't show which way it moves a threshold.", "threshold_shift_of_all_cells_V": {"mean": -0.063, "standard_error": 0.073, "cells": 124, "mean_from_the_stack_with_no_layer": 0.216}, "left_out_of_the_mean_because": "the gap was under 0.2 eV", "r2SCAN": {"vacuum_step_hafnia_less_silica_eV": -1.953, "slab_gap_eV": 0.038, "highest_filled_state_shares": {"Si": 0.06, "O": 0.94, "Hf": 0.0, "V": 0.0, "Ga": 0.0}, "lowest_empty_state_shares": {"Si": 0.02, "O": 0.25, "Hf": 0.01, "V": 0.72, "Ga": 0.0}, "threshold_shift_V": 0.48, "largest_force_left_eV_per_angstrom": 1.515, "dopants": {"Ga": {"effective_coordination_number": 4.34, "oxygen_bond_angstrom": 1.901, "share_of_its_oxygens_on_Si": 0.18, "share_of_its_oxygens_on_Hf": 0.65}, "V": {"effective_coordination_number": 3.9, "oxygen_bond_angstrom": 1.738, "share_of_its_oxygens_on_Si": 0.31, "share_of_its_oxygens_on_Hf": 0.44}}, "Si_O_Si_bridges": 42, "oxygens_on_one_Si": 12, "O_O_bonds": 0}, "structure_from_the_learned_potentials": {"cell_angstrom": [10.5, 10.5, 29.0], "elements": "Si Si O O O O O Si O O Si O O O Si O O O Si O O Si Si O O O O Si O O O O Si O Si O Si O Si O O O O O Si O Si Si Si O O Si Si O O O O O O Si O O O O O Si O Si Si O Si O O O O Hf O Hf Hf Hf O O O O O O Hf Hf Hf O O O Hf Hf Hf O O O O O Hf O O O O Hf Hf O O Hf O Hf O O O Hf Hf O O O Hf Hf O O Hf O Hf Hf O Hf O Hf O O O O O O O O O O O O O V O O O V O O O V O O O Ga O V O O Ga O Ga O O Ga", "tags": "000111010100000011001001000110110001111011011111100000000101101100010110222122122112112112122112112122221111222212121212121111222122111111112222111111111111111111111111", "positions_angstrom": [[7.484, 8.54, 6.066], [7.099, 0.85, 6.054], [1.597, 6.34, 5.724], [6.431, 0.25, 12.246], [4.674, 4.743, 11.675], [8.517, 0.656, 10.932], [4.735, 9.194, 8.732], [9.175, 7.76, 12.457], [6.748, 2.186, 5.188], [10.046, 2.895, 11.478], [2.865, 2.581, 6.191], [6.34, 3.605, 7.298], [8.898, 7.745, 6.112], [1.711, 3.65, 5.754], [1.023, 4.974, 6.365], [5.766, 0.5, 6.954], [2.452, 6.127, 13.014], [10.076, 0.916, 13.127], [5.43, 6.338, 5.829], [4.28, 2.982, 5.551], [6.523, 2.6, 11.069], [6.027, 9.98, 8.204], [9.657, 0.68, 7.884], [9.933, 4.614, 9.568], [5.428, 6.012, 7.444], [2.886, 7.628, 7.68], [1.308, 4.886, 7.967], [3.985, 5.503, 12.939], [1.333, 6.403, 10.309], [9.919, 5.189, 6.173], [6.445, 0.375, 9.499], [4.889, 6.886, 13.049], [6.574, 5.019, 8.081], [10.076, 2.051, 8.679], [5.82, 3.424, 5.758], [1.606, 3.105, 9.961], [6.91, 1.012, 10.91], [8.484, 3.048, 13.689], [1.148, 6.634, 13.814], [6.456, 7.503, 5.4], [2.896, 0.971, 10.27], [7.786, 6.976, 12.74], [7.07, 8.876, 7.614], [10.361, 6.722, 12.8], [5.481, 3.8, 10.612], [6.357, 4.786, 9.661], [9.947, 2.575, 13.044], [2.024, 10.244, 10.854], [9.457, 9.957, 10.373], [3.097, 2.569, 7.79], [2.08, 8.963, 5.594], [1.762, 10.338, 6.425], [2.645, 7.499, 6.076], [8.332, 1.097, 7.074], [2.472, 10.2, 7.868], [7.482, 9.965, 5.254], [10.321, 6.966, 8.124], [2.579, 8.916, 10.132], [4.007, 6.961, 5.386], [0.54, 5.81, 9.102], [0.458, 10.483, 10.607], [2.395, 1.121, 5.67], [9.304, 9.896, 8.789], [4.314, 3.046, 9.847], [0.201, 0.15, 6.754], [9.241, 6.435, 7.003], [7.943, 5.784, 7.694], [10.491, 3.135, 9.888], [3.154, 8.936, 8.602], [9.195, 8.478, 11.006], [2.934, 2.396, 9.404], [5.884, 4.93, 5.102], [5.692, 4.159, 21.882], [5.695, 7.66, 21.875], [8.22, 0.666, 22.076], [8.182, 5.995, 18.587], [8.217, 7.664, 22.073], [4.436, 0.659, 23.459], [5.272, 0.714, 19.786], [9.686, 4.162, 23.471], [2.966, 7.656, 22.066], [4.179, 6.104, 16.591], [9.789, 5.644, 19.802], [0.445, 0.672, 21.878], [0.985, 8.136, 14.543], [6.834, 9.378, 19.994], [4.437, 4.157, 23.465], [2.846, 2.591, 18.404], [1.101, 3.711, 15.946], [5.726, 2.411, 23.839], [4.171, 4.164, 18.17], [0.441, 4.16, 21.888], [9.686, 7.662, 23.46], [3.015, 5.973, 18.424], [7.99, 2.29, 18.529], [3.286, 2.405, 23.894], [1.58, 9.095, 20.158], [6.911, 2.439, 20.242], [0.477, 9.414, 23.822], [4.389, 5.95, 19.916], [1.854, 9.41, 22.355], [0.444, 7.658, 21.877], [2.97, 0.662, 22.069], [3.287, 9.407, 23.88], [8.692, 2.713, 16.504], [7.637, 9.431, 18.038], [5.579, 4.218, 19.776], [6.432, 6.537, 15.316], [8.536, 5.917, 23.893], [9.689, 0.663, 23.462], [5.696, 0.67, 21.88], [1.85, 2.41, 22.368], [1.721, 5.886, 20.218], [5.725, 9.41, 23.827], [4.357, 2.51, 19.939], [7.102, 5.912, 22.364], [0.028, 7.524, 16.469], [8.217, 4.163, 22.085], [1.699, 2.84, 20.112], [3.287, 5.912, 23.89], [5.373, 7.776, 19.854], [7.104, 9.414, 22.363], [1.356, 9.512, 17.526], [6.395, 8.869, 14.16], [0.057, 0.276, 17.011], [3.496, 0.692, 18.405], [4.434, 7.657, 23.454], [1.849, 5.907, 22.367], [8.538, 9.413, 23.891], [0.35, 7.524, 19.804], [0.476, 5.914, 23.839], [7.102, 2.413, 22.37], [6.908, 5.908, 20.298], [2.975, 3.315, 16.206], [6.1, 9.201, 16.795], [6.574, 0.863, 18.212], [7.116, 4.207, 18.331], [9.174, 6.169, 16.839], [9.091, 0.537, 18.363], [6.608, 7.277, 18.216], [8.538, 2.412, 23.898], [5.725, 5.911, 23.831], [0.478, 2.409, 23.842], [2.966, 4.158, 22.082], [4.287, 9.487, 20.149], [7.621, 2.578, 15.174], [9.295, 9.173, 16.482], [9.116, 8.002, 18.889], [0.523, 3.121, 14.14], [0.544, 10.03, 13.65], [9.208, 9.121, 13.458], [7.512, 0.89, 14.966], [0.914, 5.768, 15.225], [0.491, 4.17, 19.794], [1.23, 7.03, 17.978], [9.718, 3.198, 19.322], [0.971, 2.069, 17.178], [4.546, 4.372, 15.901], [4.169, 4.517, 14.151], [6.394, 7.256, 13.803], [1.413, 4.407, 18.127], [1.909, 10.034, 12.543], [7.518, 10.202, 13.568], [0.967, 0.204, 15.066], [2.807, 9.476, 18.806], [6.162, 3.339, 15.627], [3.837, 7.906, 18.299], [5.426, 7.512, 16.717]]}, "structure_after_r2SCAN": {"cell_angstrom": [10.5, 10.5, 29.0], "elements": "Si Si O O O O O Si O O Si O O O Si O O O Si O O Si Si O O O O Si O O O O Si O Si O Si O Si O O O O O Si O Si Si Si O O Si Si O O O O O O Si O O O O O Si O Si Si O Si O O O O Hf O Hf Hf Hf O O O O O O Hf Hf Hf O O O Hf Hf Hf O O O O O Hf O O O O Hf Hf O O Hf O Hf O O O Hf Hf O O O Hf Hf O O Hf O Hf Hf O Hf O Hf O O O O O O O O O O O O O V O O O V O O O V O O O Ga O V O O Ga O Ga O O Ga", "tags": "000111010100000011001001000110110001111011011111100000000101101100010110222122122112112112122112112122221111222212121212121111222122111111112222111111111111111111111111", "positions_angstrom": [[7.484, 8.54, 6.066], [7.099, 0.85, 6.054], [1.597, 6.34, 5.724], [6.396, 0.196, 12.248], [4.955, 4.413, 11.952], [8.57, 0.394, 11.181], [4.735, 9.194, 8.732], [9.597, 7.707, 12.371], [6.748, 2.186, 5.188], [10.274, 2.78, 11.434], [2.865, 2.581, 6.191], [6.34, 3.605, 7.298], [8.898, 7.745, 6.112], [1.711, 3.65, 5.754], [1.023, 4.974, 6.365], [5.766, 0.5, 6.954], [2.819, 6.195, 12.788], [10.457, 0.922, 13.231], [5.43, 6.338, 5.829], [4.28, 2.982, 5.551], [6.704, 2.51, 10.991], [6.027, 9.98, 8.204], [9.657, 0.68, 7.884], [9.983, 4.593, 9.598], [5.428, 6.012, 7.444], [2.886, 7.628, 7.68], [1.308, 4.886, 7.967], [4.225, 5.384, 13.026], [1.349, 6.402, 10.299], [9.919, 5.189, 6.173], [6.57, 0.319, 9.486], [5.34, 6.568, 13.224], [6.574, 5.019, 8.081], [10.076, 2.051, 8.679], [5.82, 3.424, 5.758], [1.707, 3.109, 9.921], [6.967, 0.896, 10.928], [9.184, 3.212, 13.723], [1.581, 6.639, 13.731], [6.456, 7.503, 5.4], [3.062, 0.978, 10.226], [8.181, 6.9, 12.454], [7.07, 8.876, 7.614], [10.706, 6.652, 12.858], [5.638, 3.705, 10.628], [6.392, 4.793, 9.68], [10.526, 2.559, 13.0], [2.142, 10.285, 10.794], [9.653, 9.931, 10.398], [3.097, 2.569, 7.79], [2.08, 8.963, 5.594], [1.762, 10.338, 6.425], [2.645, 7.499, 6.076], [8.332, 1.097, 7.074], [2.472, 10.2, 7.868], [7.482, 9.965, 5.254], [10.321, 6.966, 8.124], [2.586, 8.905, 10.114], [4.007, 6.961, 5.386], [0.553, 5.816, 9.106], [0.591, 10.633, 10.554], [2.395, 1.121, 5.67], [9.312, 9.942, 8.846], [4.408, 3.086, 9.842], [0.201, 0.15, 6.754], [9.241, 6.435, 7.003], [7.943, 5.784, 7.694], [10.595, 3.123, 9.85], [3.154, 8.936, 8.602], [9.67, 8.403, 10.919], [3.038, 2.414, 9.391], [5.884, 4.93, 5.102], [6.692, 4.226, 21.745], [6.694, 7.727, 21.738], [9.22, 0.733, 21.939], [9.122, 5.987, 18.477], [9.217, 7.731, 21.936], [5.436, 0.726, 23.322], [6.236, 0.784, 19.676], [10.685, 4.229, 23.334], [3.966, 7.723, 21.929], [5.105, 6.199, 16.436], [10.774, 5.737, 19.663], [1.445, 0.739, 21.741], [1.469, 8.148, 14.441], [7.852, 9.39, 19.868], [5.437, 4.224, 23.328], [3.823, 2.646, 18.272], [2.267, 3.748, 15.499], [6.726, 2.478, 23.702], [5.132, 4.272, 18.023], [1.441, 4.227, 21.751], [10.686, 7.73, 23.323], [3.976, 6.087, 18.297], [8.957, 2.306, 18.417], [4.286, 2.472, 23.757], [2.583, 9.152, 20.042], [7.861, 2.485, 20.111], [1.477, 9.481, 23.685], [5.364, 6.02, 19.786], [2.854, 9.477, 22.218], [1.444, 7.725, 21.74], [3.97, 0.73, 21.932], [4.287, 9.474, 23.743], [9.265, 2.47, 16.364], [8.607, 9.502, 17.882], [6.538, 4.292, 19.644], [7.344, 6.501, 15.166], [9.536, 5.985, 23.756], [10.689, 0.731, 23.326], [6.696, 0.737, 21.743], [2.85, 2.477, 22.231], [2.702, 5.966, 20.061], [6.725, 9.478, 23.69], [5.319, 2.603, 19.786], [8.102, 5.979, 22.227], [0.761, 7.592, 16.466], [9.217, 4.23, 21.948], [2.619, 2.9, 19.965], [4.287, 5.98, 23.754], [6.352, 7.844, 19.733], [8.104, 9.481, 22.226], [2.314, 9.712, 17.455], [6.8, 8.747, 13.93], [0.985, 0.425, 16.91], [4.474, 0.755, 18.324], [5.434, 7.724, 23.317], [2.849, 5.974, 22.23], [9.538, 9.48, 23.754], [1.35, 7.592, 19.663], [1.476, 5.981, 23.702], [8.102, 2.481, 22.233], [7.882, 5.979, 20.166], [4.022, 3.038, 16.235], [7.138, 9.212, 16.579], [7.518, 0.875, 18.098], [8.052, 4.249, 18.206], [9.921, 6.23, 16.671], [10.061, 0.593, 18.334], [7.572, 7.322, 18.085], [9.538, 2.479, 23.761], [6.725, 5.978, 23.694], [1.478, 2.476, 23.705], [3.966, 4.226, 21.945], [5.291, 9.556, 20.035], [8.222, 2.578, 15.02], [10.179, 9.358, 16.345], [10.182, 8.038, 18.592], [1.315, 3.102, 13.855], [0.927, 10.0, 13.683], [9.548, 9.068, 13.359], [7.885, 0.987, 14.582], [1.604, 5.758, 15.133], [1.493, 4.258, 19.561], [2.183, 7.122, 17.812], [10.682, 3.337, 19.062], [1.761, 2.267, 16.822], [5.304, 4.375, 15.912], [3.939, 4.572, 14.443], [6.929, 7.122, 13.658], [2.421, 4.475, 17.955], [2.134, 10.002, 12.435], [7.822, 10.177, 13.295], [1.691, 0.222, 14.925], [3.775, 9.552, 18.674], [6.851, 3.55, 15.326], [4.787, 7.991, 18.197], [6.455, 7.53, 16.544]]}, "run_times": ["melt and quench of 2 cells with the learned potential PET-MAD, 64 runs (168 atoms): 2,579 to 6,578 s each on 4 vCPUs (AMD EPYC, Intel Xeon).", "r²SCAN relaxation, 128 runs (168 atoms): 126 to 1,663 s each on 16 vCPUs (AMD EPYC, Intel Xeon).", "HSE06 single point, 4 runs (168 atoms): 616 to 1,709 s each on 16 vCPUs (AMD EPYC, Intel Xeon)."]}